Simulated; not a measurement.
{"formula": "Y2Mo3O12", "space_group": "P-42_1m", "property": "point defect", "of": {"defect": "Nb on Mo's site", "site": ["Mo", "4e", 0.2069, 0.7069, 0.6444]}, "method": {"name": "HSE06 supercell at one k-point, with the atoms held where r²SCAN left them after a search in PBEsol, and corrected for its size", "program": "VASP 6.6.1, with our DFT code for the band gap and the permittivities, and pydefect 0.10.1 for the correction", "known_error": "Only two deep acceptors' levels were checked, which were 0.06 and 0.13 eV deeper than measured; it binds localised holes less deeply than our study in r²SCAN, by up to 2 eV in the widest gaps."}, "notes": ["VASP then ran HSE06 on five of the defect's structures and on the perfect cell, with the atoms held. Those are the states that were stable in r²SCAN or might become so, with any other spin that lay lowest in PBEsol but that neither of the two could hold, and the hybrid hasn't tested any other charge. The valence-band top is the perfect cell's highest level, moved by r²SCAN's step from its k-point to the true top, and the gap of 5.0 eV is HSE06's by our DFT code.", "Where Nb has a partly filled d or f shell, its levels are less sure, since its structures and spins come from semilocal functionals, and a hybrid too can misplace such a shell.", "Only the nearest neighbours are listed, so longer bonds may be left out.", "In such a compound of Mo, HSE06's gap may be too wide as well as too narrow, and the levels' depths err with it.", "The remaining notes are on the crystal's structure and ground state.", "A real form can lie above another if it is made at high pressure or temperature. DFT can also misrank two forms, as r²SCAN puts rutile above anatase, and hcp Co above bcc.", "In a wide-gap oxide of Ti, V, Nb, Ta, Mo or W, the gap in r²SCAN is typically 0 to 15% below the measured edge of absorption, by our tests."], "caution": "Some of these results are doubtful; see the notes after them.", "structure": {"cell": {"a": 7.366, "c": 10.569}, "sites": [["Y", "4e", 0.1865, 0.6865, 0.2615], ["Mo", "2a", 0, 0, 0], ["Mo", "4e", 0.2069, 0.7069, 0.6444], ["O", "4e", 0.1946, 0.6946, 0.4789], ["O", "4e", 0.3734, 0.8734, 0.6904], ["O", "8f", 0.0045, 0.225, 0.704], ["O", "8f", 0.0407, 0.8095, 0.0967]], "relaxed_in": "r²SCAN", "starting_structure": "a calculated one from the Materials Project"}, "values": {"host_band_gap_eV": 5.02, "stable_charges": null, "transition_levels": [{"charges": "+2/-1", "above_valence_band_eV": null, "below_conduction_band_eV": null}]}, "ground_state": {"method": "r²SCAN", "program": "our DFT code", "energy_above_hull_meV_per_atom": 8, "magnetic_order": "none"}, "notes_on_the_results": {"notes": ["Charges from +3 to −1 were calculated, in a supercell of 68 atoms whose images lie 10.4 Å apart. There, at one mean-value k-point, away from Γ, VASP relaxed 18 defect structures with PBEsol, and then, with r²SCAN, the best at each charge that the defect held. A relaxation stops, often at its first step in the second functional, once it is predicted to gain under 4 meV more in the first or 8 meV in the second, and that gain is counted. One that runs out of steps may have up to 50 meV left. The size correction (after Kumagai and Oba) uses a static permittivity of 8.0 to 8.3 by axis. Of two sites it is on the one that is lowest at a charge of −1, by 0.40 eV in PBEsol. Its other charges were started only there, and on another site its levels may differ.", "The study in r²SCAN has these doubts. The closed shell at a charge of +1 came out unstable beside a stable open one, from whose structure it wasn't started. So a lower form or spin of it may have been missed, and its energy and levels aren't settled. By this method a hole also traps itself in the perfect crystal, by 0.69 eV, so no more than the rest of its depth binds it to the defect. The hybrid ran only on its structures, so a level beside a charge of +1 isn't settled here either.", "As the Fermi level rises through the gap, the defect's charge seems to go from +2 to −1. (+2/−1) isn't settled, and came out 1.46 eV above the valence-band top and 3.57 eV below the conduction-band bottom. It takes more than one electron at once (negative U), and there the charge +1 lies 0.04 eV higher and 0 lies 0.27 eV higher.", "Counting from the valence-band top, the study from r²SCAN's energies, in the same gap, has (+2/0) unsettled at 1.32 eV; (0/−1) at 1.62 eV. That study's energy at a charge of 0 isn't plain r²SCAN's, whose self-interaction tends to spread a carrier. The trapped hole's energy is taken from its orbital, as calculated in the same structure without that carrier. Not all of that study's levels are settled.", "At a charge of −1, it has 4 O at 1.84 to 1.91 Å, where Mo had 4 O at 1.75 to 1.80 Å. At a charge of +2, with one unpaired electron and 96% of the atoms' spin on two O, it has 6 O at 1.82 to 2.21 Å, where Mo had 4 O at 1.75 to 1.80 Å, and lies 1.4 Å off the site, and one O atom has moved 1.5 Å off its site, and two O have formed a bond of 1.35 Å.", "At a charge of +2, HSE06 leaves a force of 1.2 eV/Å, net of any in the perfect cell, on an atom, so that state might gain up to some tenths of an eV by relaxing. With self-interaction taken out, the study in r²SCAN traps a hole 1.62 eV from the valence-band top, at a charge of 0. Methods can differ by half an eV or more on such a carrier, even on one structure.", "The remaining notes are on the crystal's structure and ground state.", "The crystal lies 8 meV per atom above another structure of this formula, one built by analogy with a form of Sm₂Mo₃O₁₂, in space group C2/c."]}, "run_times": {"this_property": ["Our DFT code, r²SCAN single point (34 atoms, 3×3×3 k-mesh): 24 s on 4 vCPUs (Intel Xeon).", "Our DFT code, HSE06 single point with band energies (34 atoms, 8 k-points, bands at 1 k-point): 2.3 min on 16 vCPUs (Intel Xeon).", "Our DFT code, r²SCAN single point with band energies (34 atoms, 32 k-points, bands at 4 k-points): 42 s on 4 vCPUs (Intel Xeon).", "Our DFT code, r²SCAN DFPT Γ-point phonons, permittivity and Born charges with their ground state (34 atoms, 3×3×3 k-mesh, further k-points of its own for the field's response): 1.7 min on 16 vCPUs (AMD EPYC).", "pydefect, finite-size charge corrections, 31 runs: 2 to 4 s each on 4 vCPUs, summing to 71 s.", "Its runs, timed or not, include those on the perfect crystal, and the semilocal search for the defect's structures."]}}